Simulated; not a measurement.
{"formula": "Ca2SiO4", "space_group": "Pnma", "property": "point defect", "of": {"defect": "As on Si's site"}, "method": {"name": "HSE06 supercell at one k-point, with the atoms relaxed from where r²SCAN left them after a search in PBEsol, and corrected for its size, with r²SCAN's changes of energy in a larger supercell of 280 atoms", "program": "VASP 6.6.1, with our DFT code for the band gap and the permittivities, and pydefect 0.10.1 for the correction", "known_error": "Twenty donors' levels were 0.13 eV from measured ones on average, but the eight deeper than 0.1 eV were 0.3 off and the worst 1.2; those tests had no larger supercell and no relaxation in the hybrid."}, "notes": ["Charges from +1 to −1 were calculated, in a supercell of 112 atoms whose images lie 12.2 Å apart. There, at one mean-value k-point, away from Γ, VASP relaxed 15 defect structures with PBEsol, and then, with r²SCAN, the best at each charge that the defect held. A relaxation stops, often at its first step in the second functional, once it is predicted to gain under 4 meV more in the first or 8 meV in the second, and that gain is counted. One that runs out of steps may have up to 50 meV left. The size correction (after Kumagai and Oba) uses a static permittivity of 7.2 to 8.1 by axis.", "Only the nearest neighbours are listed, so longer bonds may be left out.", "The remaining notes are on the crystal's structure and ground state.", "The gap in r²SCAN is typically 20 to 30% too narrow, by our tests."], "caution": "Some of these results are doubtful; see the notes after them.", "structure": {"cell": {"a": 11.206, "b": 6.748, "c": 5.075}, "sites": [["Ca", "4a", 0, 0, 0], ["Ca", "4c", 0.2193, 0.25, 0.4903], ["Si", "4c", 0.4036, 0.25, 0.9272], ["O", "4c", 0.0391, 0.25, 0.7028], ["O", "4c", 0.4073, 0.25, 0.2475], ["O", "8d", 0.1623, 0.5555, 0.297]], "relaxed_in": "r²SCAN", "starting_structure": "a measured one from the Crystallography Open Database"}, "values": {"host_band_gap_eV": 5.95, "stable_charges": [1, -1], "transition_levels": [{"charges": "+1/-1", "above_valence_band_eV": 4.02, "below_conduction_band_eV": 1.93}]}, "ground_state": {"method": "r²SCAN", "program": "our DFT code", "energy_above_hull_meV_per_atom": 0, "magnetic_order": "none"}, "notes_on_the_results": {"notes": ["VASP then relaxed the perfect cell and three of the defect's structures in HSE06, on the same lattice. The perfect cell's atoms moved by up to 0.01 Å, which gained 0.02 eV, and the defect's structures were given the same moves beforehand. The valence-band top is the perfect cell's highest level, moved by r²SCAN's step from its k-point to the true top. The gap of 5.95 eV is HSE06's by our DFT code on r²SCAN's structure, plus the 0.02 eV by which relaxing widened it at the cell's k-point.", "With r²SCAN, VASP also relaxed the states that are stable or nearly so in a larger supercell, of 280 atoms whose images lie 16.6 Å apart, and corrected them likewise. That changed their energies by −0.02 eV at +1, 0.00 eV at 0 and +0.02 eV at −1. HSE06 wasn't run in that cell, and its energies at those charges are given the same changes.", "As the Fermi level rises through the gap, the defect's charge goes from +1 to −1. (+1/−1) lies 4.02 eV above the valence-band top and 1.93 eV below the conduction-band bottom. It takes more than one electron at once (negative U), and there the charge 0 lies 0.47 eV higher.", "Counting from the valence-band top, the study from r²SCAN's energies, in HSE06's gap of 5.93 eV on r²SCAN's structure, has (+1/−1) at 3.88 eV.", "At a charge of +1, it has 4 O at 1.68 to 1.71 Å, where Si had 4 O at 1.62 to 1.65 Å. At a charge of −1, it has 3 O at 1.75 to 1.77 Å, where Si had 4 O at 1.62 to 1.65 Å (of which 1 O is now 3.08 Å away), and lies 0.3 Å off the site, and one O atom has moved 1.7 Å away from the defect's site.", "The defect's own relaxation in HSE06 gained 0.01 eV at +1, 0.02 eV at 0 and 0.04 eV at −1.", "The following capture's numbers are only for information, and aren't settled, since one of its two states isn't counted as stable. At a charge of −1 the defect can capture a hole from the valence-band top, which frees 3.55 eV. The atoms then rearrange, by 10.4 amu^½ Å in mass-weighted distance, and give 2.25 eV to phonons, so the emission peaks at 1.30 eV. Of that relaxation, 0.37 eV is the correction for the cell's size, mostly for the ions' polarisation beyond it. The motion and its forces are only those within the cell. An atom moves by 1.5 Å or more, so that distance is too long if a like site lies nearer. By the forces that set off that motion, the phonons' mean energy is 36 meV, and so the Huang–Rhys factor is 63. That makes the band 0.67 eV wide at half its height in the cold, and 0.86 eV at 300 K. The two states' parabolas cross 0.19 eV up, which is the classical barrier to capture without light. Any error in HSE06's gap passes into these energies. This capture is at the level (0/−1), 3.55 eV above the valence-band top and 2.40 eV below the conduction-band bottom. That isn't among the levels above, since the state at a charge of 0 misses being stable by 0.47 eV where it comes nearest. In that state, with one unpaired electron and 94% of the atoms' spin on one As and three O, it has 4 O at 1.78 to 1.81 Å, where Si had 4 O at 1.62 to 1.65 Å, and lies 0.3 Å off the site.", "HSE06 often makes so wide a gap too narrow, by a few tenths of an eV or, in the widest, by over 2 eV, so levels may lie further from one edge or both than is given, and one just inside the true gap may be missed."]}, "run_times": {"this_property": ["Our DFT code, r²SCAN single point (28 atoms, 24 k-points): 14 s on 4 vCPUs (AMD EPYC).", "Our DFT code, HSE06 single point with band energies (28 atoms, 18 k-points, bands at 8 k-points): 2.5 min on 16 vCPUs (AMD EPYC).", "Our DFT code, r²SCAN single point with band energies (28 atoms, 64 k-points, bands at 4 k-points): 24 s on 4 vCPUs (AMD EPYC).", "Our DFT code, r²SCAN DFPT Γ-point phonons, permittivity and Born charges with their ground state (28 atoms, 24 k-points, further k-points of its own for the field's response): 63 s on 16 vCPUs (AMD EPYC).", "pydefect, finite-size charge corrections, 19 runs: 2 to 3 s each on 4 vCPUs, summing to 42 s.", "Its runs, timed or not, include those on the perfect crystal, and the semilocal search for the defect's structures."]}}